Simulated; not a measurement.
{"formula": "SnNTe", "space_group": "P2_1/c", "property": "infrared spectrum", "method": {"name": "r²SCAN+rVV10, from the harmonic vibrations at Γ and the Born charges, with the response to a field in r²SCAN", "program": "dft", "known_error": "In our tests of r²SCAN on 200 measured infrared and Raman lines of 41 crystals, half of the frequencies were within 1.6% and nine in ten within 7%, soft ones worst, but no intensity was compared with a measurement."}, "notes": ["By symmetry, the optical modes are 9Ag + 9Bg, seen in Raman spectra alone; and 8Au + 7Bu, seen in infrared spectra alone.", "Only a few kinds of bond are examined in naming a mode's motion, so it may also stretch others.", "The lines are at their harmonic, transverse frequencies, and a negative one is imaginary. Stability away from Γ wasn't calculated. Intensities are areas, averaged over directions and for a mole of the formula as it's written. A relative one has the largest as 100, and is null where symmetry forbids the line. Brackets give the direction of the field that is absorbed. Only the main shares of the kinetic energy are given.", "The values leave out spin–orbit coupling.", "The remaining notes are on the crystal's structure and ground state.", "Without spin–orbit coupling, a narrow gap in r²SCAN+rVV10 of a compound of Sb, Te, Hg or Tl can be too wide as well as too narrow.", "With spin–orbit coupling a gap in r²SCAN+rVV10 is usually too narrow, so it needn't be nearer the real one than the gap without."], "caution": "Some of these results are doubtful; see the notes after them.", "structure": {"cell": {"a": 9.762, "b": 4.502, "c": 9.012, "beta": 102.69}, "sites": [["Sn", "4e", 0.1399, 0.2483, 0.4075], ["N", "4e", 0.4854, 0.0978, 0.9638], ["Te", "4e", 0.1641, 0.7505, 0.164]], "relaxed_in": "r²SCAN+rVV10", "starting_structure": "a calculated one from the Alexandria database"}, "values": {"infrared_active_lines": 15, "strongest_line_cm-1": null, "as_calculated_for_the_unstable_structure": {"strongest_line_cm-1": null, "its_intensity_km_per_mol": null, "total_intensity_km_per_mol": 1741, "highest_polar_longitudinal_frequency_cm-1": 163, "lines": [{"frequency_cm-1": -29, "symmetry": "Bu (⊥ b)", "relative_intensity": 98, "raman_active": false, "kinetic_energy": "Sn 54%, Te 42%", "motion": "stretches Sn–Te"}, {"frequency_cm-1": -27, "symmetry": "Au (∥ b)", "relative_intensity": 100, "raman_active": false, "kinetic_energy": "Sn 51%, Te 48%", "motion": "stretches Sn–Te"}, {"frequency_cm-1": -12, "symmetry": "Au (∥ b)", "relative_intensity": 0, "raman_active": false, "kinetic_energy": "N 85%", "motion": "shifts N₂ groups"}, {"frequency_cm-1": 18, "symmetry": "Bu (⊥ b)", "relative_intensity": 0, "raman_active": false, "kinetic_energy": "N 99%", "motion": "shifts N₂ groups"}, {"frequency_cm-1": 29, "symmetry": "Au (∥ b)", "relative_intensity": 0, "raman_active": false, "kinetic_energy": "N 96%", "motion": "shifts N₂ groups"}, {"frequency_cm-1": 38, "symmetry": "Bu (⊥ b)", "relative_intensity": 3, "raman_active": false, "kinetic_energy": "N 92%", "motion": "shifts N₂ groups"}, {"frequency_cm-1": 40, "symmetry": "Ag", "relative_intensity": null, "raman_active": true, "kinetic_energy": "Sn 90%"}, {"frequency_cm-1": 40, "symmetry": "Bg", "relative_intensity": null, "raman_active": true, "kinetic_energy": "Sn 84%"}, {"frequency_cm-1": 46, "symmetry": "Au (∥ b)", "relative_intensity": 0, "raman_active": false, "kinetic_energy": "Te 44%, Sn 40%, N 17%"}, {"frequency_cm-1": 46, "symmetry": "Bg", "relative_intensity": null, "raman_active": true, "kinetic_energy": "Sn 50%, Te 49%"}, {"frequency_cm-1": 61, "symmetry": "Ag", "relative_intensity": null, "raman_active": true, "kinetic_energy": "Te 43%, Sn 34%, N 22%"}, {"frequency_cm-1": 64, "symmetry": "Ag", "relative_intensity": null, "raman_active": true, "kinetic_energy": "N 71%, Sn 19%", "motion": "turns N₂ groups"}, {"frequency_cm-1": 64, "symmetry": "Bg", "relative_intensity": null, "raman_active": true, "kinetic_energy": "N 94%", "motion": "turns N₂ groups"}, {"frequency_cm-1": 70, "symmetry": "Bu (⊥ b)", "relative_intensity": 0, "raman_active": false, "kinetic_energy": "Sn 97%", "motion": "stretches Sn–Te"}, {"frequency_cm-1": 70, "symmetry": "Ag", "relative_intensity": null, "raman_active": true, "kinetic_energy": "Sn 90%", "motion": "stretches Sn–Te"}, {"frequency_cm-1": 75, "symmetry": "Ag", "relative_intensity": null, "raman_active": true, "kinetic_energy": "Te 89%", "motion": "stretches Sn–Te"}, {"frequency_cm-1": 75, "symmetry": "Bg", "relative_intensity": null, "raman_active": true, "kinetic_energy": "Te 85%", "motion": "stretches Sn–Te"}, {"frequency_cm-1": 90, "symmetry": "Bu (⊥ b)", "relative_intensity": 0, "raman_active": false, "kinetic_energy": "N 92%", "motion": "shifts N₂ groups"}, {"frequency_cm-1": 91, "symmetry": "Au (∥ b)", "relative_intensity": 0, "raman_active": false, "kinetic_energy": "N 94%", "motion": "shifts N₂ groups"}, {"frequency_cm-1": 96, "symmetry": "Bg", "relative_intensity": null, "raman_active": true, "kinetic_energy": "Te 49%, Sn 49%", "motion": "stretches Sn–Te"}, {"frequency_cm-1": 97, "symmetry": "Au (∥ b)", "relative_intensity": 0, "raman_active": false, "kinetic_energy": "Sn 52%, Te 47%", "motion": "stretches Sn–Te"}, {"frequency_cm-1": 97, "symmetry": "Bu (⊥ b)", "relative_intensity": 0, "raman_active": false, "kinetic_energy": "Te 98%", "motion": "stretches Sn–Te"}, {"frequency_cm-1": 98, "symmetry": "Ag", "relative_intensity": null, "raman_active": true, "kinetic_energy": "Te 98%", "motion": "stretches Sn–Te"}, {"frequency_cm-1": 109, "symmetry": "Au (∥ b)", "relative_intensity": 0, "raman_active": false, "kinetic_energy": "Te 57%, Sn 43%", "motion": "stretches Sn–Te"}, {"frequency_cm-1": 110, "symmetry": "Bg", "relative_intensity": null, "raman_active": true, "kinetic_energy": "Te 54%, Sn 41%", "motion": "stretches Sn–Te"}, {"frequency_cm-1": 120, "symmetry": "Bg", "relative_intensity": null, "raman_active": true, "kinetic_energy": "N 92%", "motion": "turns N₂ groups"}, {"frequency_cm-1": 120, "symmetry": "Ag", "relative_intensity": null, "raman_active": true, "kinetic_energy": "N 95%", "motion": "turns N₂ groups"}, {"frequency_cm-1": 141, "symmetry": "Ag", "relative_intensity": null, "raman_active": true, "kinetic_energy": "Sn 51%, Te 46%", "motion": "stretches Sn–Te"}, {"frequency_cm-1": 151, "symmetry": "Au (∥ b)", "relative_intensity": 0, "raman_active": false, "kinetic_energy": "Sn 59%, Te 40%", "motion": "stretches Sn–Te"}, {"frequency_cm-1": 151, "symmetry": "Bg", "relative_intensity": null, "raman_active": true, "kinetic_energy": "Sn 59%, Te 41%", "motion": "stretches Sn–Te"}, {"frequency_cm-1": 161, "symmetry": "Bu (⊥ b)", "relative_intensity": 0, "raman_active": false, "kinetic_energy": "Sn 53%, Te 47%", "motion": "stretches Sn–Te"}, {"frequency_cm-1": 2373, "symmetry": "Bg", "relative_intensity": null, "raman_active": true, "kinetic_energy": "N 100%", "motion": "stretches N–N"}, {"frequency_cm-1": 2373, "symmetry": "Ag", "relative_intensity": null, "raman_active": true, "kinetic_energy": "N 100%", "motion": "stretches N–N"}]}}, "ground_state": {"method": "r²SCAN+rVV10", "program": "dft", "energy_above_hull_meV_per_atom": 77, "magnetic_order": "none"}, "notes_on_the_results": {"notes": ["The mode at 27i cm⁻¹ would give the strongest line if its frequency were real. The second strongest line, at 29i cm⁻¹, is 98% as strong as the strongest, so a small error could make them change places. No line or strength counts as a value, since the structure is unstable.", "The Born charges, as means over directions and each element's atoms, are 5.16 for Sn, −0.04 for N and −5.12 for Te. A line's dipole needn't follow from the mean Born charges, since their principal values run from 0.65 to 7.44 for Sn and from −7.42 to −0.61 for Te.", "An imaginary frequency means that in r²SCAN+rVV10 the crystal would distort along that vibration. Moving the atoms along the vibration at 29i cm⁻¹ would lower the space group to Pc."]}, "run_times": {"this_property": ["r²SCAN+rVV10 finite-difference Γ-point phonons with their ground state, 2 runs (12 atoms): 5.8 min (100 k-points) and 16 min (400 k-points) on 16 vCPUs (Intel Xeon).", "r²SCAN DFPT permittivity and Born charges with their ground state (12 atoms, 100 k-points, 440-point k-mesh for the density and further k-points of its own for the field's response): 11 min on 16 vCPUs (AMD EPYC).", "Together these used 8.5 vCPU-hours."]}}